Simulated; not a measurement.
{"reaction": "BH2(OEt) → BH + EtOH", "what": "Reductive elimination of H–OEt from ethoxyborane, in the gas", "ligands": {"OEt": "ethoxo"}, "about": "Each species is calculated as one uncharged molecule in vacuum, in its lowest form found, whatever its form in a real solid, liquid or vapour. Molecules are chosen to fill series, and some have never been made.", "series": ["Reductive elimination of H–OEt from MH2(OEt), in the gas", "Reductive elimination of H–X from BH2X, in the gas"], "method": {"program": "The DFT code, in Gaussian basis sets, with all electrons and scalar relativity (X2C).", "structures": "Shapes, conformers and spins were searched with the learned potential OrbMol-v2. The lowest few of each spin were then relaxed in PBE0-D3(BJ), which also gave the harmonic vibrations. That used x2c-TZVPPall on C and H, and the energies' basis on other atoms.", "energies": "Single points on those structures, each with a search for lower electronic states, in x2c-TZVPPall (quadruple zeta from K on) with added diffuse functions, and with no counterpoise correction. Open shells are unrestricted, and so is a singlet where that lowers it. Each species has the spin that is lowest in ωB97M-V, which is the main method. ωB97M(2) is a double hybrid.", "CCSD(T)": "On restricted Hartree–Fock orbitals, in x2c-TZVPPall, plus MP2's change on going to x2c-QZVPPall with added diffuse functions. Hf to Hg instead have cc-pwCVTZ-PP and cc-pwCVQZ-PP, with core potentials. The valence is correlated, with any shells just under it, and the rest is frozen. It isn't extrapolated to a complete basis.", "thermal_terms": "An ideal gas at 1 bar, of rigid rotors with PBE0-D3(BJ)'s unscaled harmonic vibrations. The entropy of modes under about 100 cm⁻¹ is damped by Grimme's formula. Only one conformer counts, so entropies and free energies of floppy molecules are rough. All the methods share these terms, and the spin–orbit shift.", "charges_and_bond_orders": "Intrinsic charges and spin populations come from the DFT code's own form of intrinsic atomic orbitals, and bond orders are Wiberg–Mayer indices in similar orbitals.", "spin_orbit_coupling": "Only degenerate radicals' first-order lowering is counted, from their PBE0 orbitals, or for a free atom from the DFT code's built-in PBE atom."}, "check_against_measurements": "This reaction counts as unchecked, as the check had too few cases like it. On 16 measured enthalpies of reductive elimination (of H2, CH4, SiH4 or a halogen, mostly from groups 13 and 14), ωB97M-V is off by a mean of 11 kJ/mol (3.7%), and passes the marks that were set beforehand.", "check_of_the_search": "Of 139 random reactions that were searched again, with 2.5 times the effort and other random starts, 0 of 263 species and 2 of 32 saddles came out over 4 kJ/mol lower. The largest fall in a barrier was 41 kJ/mol (13%). The reaction enthalpies moved by a mean of 0.1 kJ/mol (0.04%). That leaves out 1 whose repeat hadn't ended.", "doubts": ["Some of these results are doubtful; see the notes after them."], "products_less_reactants": {"enthalpy_at_298_K_kJ_per_mol": {"ωB97M-V": 500.0, "PBE0-D3(BJ)": 517.3, "r²SCAN-D4": 521.6, "ωB97M(2)": 505.7, "CCSD(T)": 482.1}, "agreement": "The 5 values agree on its sign. They span 40 kJ/mol, or 8% of ωB97M-V's.", "its_parts_kJ_per_mol": {"ωB97M-V electronic energy": 512.0, "spin–orbit shift": 0.0, "PBE0-D3(BJ) zero-point energy": -17.9, "heating to 298 K": 5.9}, "PBE0-D3(BJ)_entropy_at_298_K_J_per_mol_K": 139, "ωB97M-V_Gibbs_energy_at_1_bar_kJ_per_mol": {"298 K": 459, "500 K": 429, "700 K": 399}, "D3(BJ)_dispersion's_part_of_PBE0's_value_kJ_per_mol": 3.8}, "barrier": {"path": "One step, in the reactant's spin, in which a hydrogen moves from the centre to the ligand, which leaves. No other mechanism was searched, and one may be faster.", "search": "It's the lowest found in 24 tries with the learned potential OrbMol-v2, refined in PBE0-D3(BJ). It was followed downhill to both sides in PBE0-D3(BJ) too.", "check_against_measurements": "This reaction counts as unchecked, as the check had too few cases like it. A check on 9 measured activation energies (of β-hydride elimination from alkyls of B, Al and Ga, and of the decay of SiH4, Si2H6 and GeH4) missed its marks, as only 5 gave a saddle in PBE0. With ωB97M-V added for such saddles, 9 of the same cases give one, and ωB97M-V is off by a mean of 10 kJ/mol (6.3%), and most on Si2H6, whose saddle lies under its products. Its changes between like molecules are 83% off, and too few are clear for a verdict.", "notes": ["In enthalpy the saddle lies below the separate products, so parting those takes more than this barrier."], "from_the_separate_reactants_to_the_saddle_without_tunnelling": {"enthalpy_at_298_K_kJ_per_mol": {"ωB97M-V": 453.6, "PBE0-D3(BJ)": 453.1, "r²SCAN-D4": 450.7, "ωB97M(2)": 462.2, "CCSD(T)": 455.0}, "agreement": "The 5 values agree on its sign. They span 12 kJ/mol, or 3% of ωB97M-V's.", "its_parts_kJ_per_mol": {"ωB97M-V electronic energy": 467.4, "spin–orbit shift": 0.0, "PBE0-D3(BJ) zero-point energy": -14.9, "heating to 298 K": 1.0}, "PBE0-D3(BJ)_entropy_at_298_K_J_per_mol_K": 6, "ωB97M-V_Gibbs_energy_at_1_bar_kJ_per_mol": {"298 K": 452, "500 K": 450, "700 K": 448}, "D3(BJ)_dispersion's_part_of_PBE0's_value_kJ_per_mol": -0.9}, "saddle_in_PBE0-D3(BJ)": {"imaginary_wavenumber_cm⁻¹": 1210, "breaking": [{"bond": "B–H", "length_Å": 1.58, "order": 0.35}, {"bond": "B–O", "length_Å": 1.505, "order": 0.99}], "forming": [{"bond": "O–H", "length_Å": 1.056, "order": 0.5}], "moving_hydrogen's_intrinsic_charge_e": 0.36, "centre's_intrinsic_charge_e": -0.21, "atoms_Å": "B 0.000 0.000 0.000; H 1.027 1.183 -0.206; H -1.076 -0.245 0.520; C 0.890 2.883 2.447; C -0.076 2.148 1.564; O 0.633 1.126 0.773; H 0.353 3.621 3.046; H 1.639 3.411 1.856; H 1.401 2.197 3.124; H -0.821 1.573 2.116; H -0.587 2.808 0.864"}}, "rates": {"method": "Transition-state theory for this one path, with no tunnelling or recrossing. It's capped where the step or its reverse would outrun the collisions of hard spheres 5 Å across. It's the forward rate alone, in the high-pressure limit, so a small molecule at a reactor's pressure can be far slower, and a surface far faster. The rates aren't checked against measurements, and an error of 10 kJ/mol changes one 8-fold at 300 °C. The methods share their entropies, whose error can be tenfold too, and isn't in the spread.", "200 °C": {"log10_of_the_rate_per_s": {"ωB97M-V": -37.7, "PBE0-D3(BJ)": -39.6, "r²SCAN-D4": -40.1, "ωB97M(2)": -38.3, "CCSD(T)": -36.9}, "spread_across_methods_in_powers_of_ten": 3.2, "in_ωB97M-V": {"set_by": "the products' parting", "ΔH_kJ_per_mol": 501, "log10_of_the_prefactor_of_exp(−ΔH/RT)_per_s": 17.6}}, "300 °C": {"log10_of_the_rate_per_s": {"ωB97M-V": -28.1, "PBE0-D3(BJ)": -29.6, "r²SCAN-D4": -30.0, "ωB97M(2)": -28.7, "CCSD(T)": -28.0}, "spread_across_methods_in_powers_of_ten": 2.0, "in_ωB97M-V": {"set_by": "the products' parting", "ΔH_kJ_per_mol": 502, "log10_of_the_prefactor_of_exp(−ΔH/RT)_per_s": 17.6}}, "400 °C": {"log10_of_the_rate_per_s": {"ωB97M-V": -21.7, "PBE0-D3(BJ)": -22.6, "r²SCAN-D4": -23.0, "ωB97M(2)": -22.3, "CCSD(T)": -21.8}, "spread_across_methods_in_powers_of_ten": 1.3, "in_ωB97M-V": {"set_by": "the saddle", "ΔH_kJ_per_mol": 455, "log10_of_the_prefactor_of_exp(−ΔH/RT)_per_s": 13.6}}}, "species": [{"species": "BH2(OEt)", "name": "ethoxyborane", "formula": "C2H7BO", "spin": "singlet", "starts_relaxed": {"by the learned potential": 32, "by DFT, until clearly higher": 1}, "in_PBE0-D3(BJ)": {"bonds_to_the_centre": [{"ligand": "H", "count": 2, "distances_Å": {"B–H": 1.196}, "bond_order": 0.97, "relaxed_force_constant_N_per_m": 373, "ligand's_intrinsic_charge_e": 0.01}, {"ligand": "OEt", "count": 1, "distances_Å": {"B–O": 1.338}, "bond_order": 1.31, "relaxed_force_constant_N_per_m": 709, "ligand's_intrinsic_charge_e": -0.13}], "angles_degrees": {"H–B–H": [123], "H–B–O": [117, 120]}, "centre's_charge_e": {"intrinsic": 0.15, "Bader": 2.05}, "dipole_moment_D": 1.76, "highest_filled_level_eV": -8.53, "orbital_gap_eV": 8.07, "zero_point_energy_kJ_per_mol": 242.4, "entropy_at_298_K_J_per_mol_K": 303, "strongest_harmonic_infrared_bands_[cm⁻¹,km/mol]": [[1380, 106], [1406, 92], [1441, 100], [2538, 114], [2645, 177]], "atoms_Å": "B 0.000 0.000 0.000; H 0.635 -0.488 -0.888; H -0.815 -0.617 0.634; C 0.513 2.376 2.401; C -0.454 1.975 1.316; O 0.231 1.289 0.276; H -0.004 2.950 3.172; H 1.316 2.991 1.993; H 0.957 1.496 2.869; H -1.249 1.335 1.712; H -0.916 2.857 0.866"}}, {"species": "BH", "name": "boron monohydride", "formula": "HB", "spin": "singlet", "spins_tried": ["singlet", "triplet"], "starts_relaxed": {"by the learned potential": 18, "by DFT, until clearly higher": 2}, "in_PBE0-D3(BJ)": {"bonds_to_the_centre": [{"ligand": "H", "count": 1, "distances_Å": {"B–H": 1.234}, "bond_order": 1.0, "relaxed_force_constant_N_per_m": 301, "ligand's_intrinsic_charge_e": 0.01}], "centre's_charge_e": {"intrinsic": -0.01, "Bader": 0.68}, "dipole_moment_D": 1.41, "highest_filled_level_eV": -6.81, "orbital_gap_eV": 4.51, "zero_point_energy_kJ_per_mol": 14.1, "entropy_at_298_K_J_per_mol_K": 172, "strongest_harmonic_infrared_bands_[cm⁻¹,km/mol]": [[2352, 261]], "atoms_Å": "B 0.000 0.000 0.000; H -0.679 0.553 0.870"}}, {"species": "EtOH", "name": "ethanol", "formula": "C2H6O", "smiles": "CCO", "spin": "singlet"}], "notes_on_the_results": {"doubts": ["The DFT code warned of BH in r²SCAN-D4 (unstable start), so that method's value is less sure."]}, "run_times": ["search over shapes, conformers and spins, with the learned potential OrbMol-v2, 3 runs (2 to 11 atoms): 12 to 52 s each on 4 vCPUs (AMD EPYC).", "PBE0-D3(BJ) relaxations and vibrations, in the DFT code, 3 runs (2 to 11 atoms): 13 to 57 s each on 4 vCPUs (AMD EPYC).", "single points in four functionals, with PBE0's charges and bond orders, in the DFT code, 4 runs (2 to 11 atoms): 21 to 145 s each on 4 vCPUs (AMD EPYC, Intel Xeon).", "CCSD(T) in a triple-zeta basis, and MP2 in a quadruple-zeta one, in the DFT code, 3 runs (9 to 11 atoms): 7 to 31 s each on 8 vCPUs (AMD EPYC).", "CCSD(T) in a triple-zeta basis, and MP2 in a quadruple-zeta one, in the DFT code (2 atoms): 8 s on 4 vCPUs (AMD EPYC).", "search for the saddle point, with the learned potential OrbMol-v2 (11 atoms): 115 s on 4 vCPUs (AMD EPYC).", "PBE0-D3(BJ) saddle search and vibrations, in the DFT code (11 atoms): 92 s on 4 vCPUs (Intel Xeon)."]}